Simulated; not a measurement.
{"formula": "Zr2CrZn", "space_group": "P4/mmm", "property": "magnetocrystalline anisotropy and orbital moments", "method": {"name": "r²SCAN with spin–orbit coupling, in the projected form, by second variation, summed by tetrahedra", "program": "dft", "known_error": "On 20 ferromagnetic metals in our tests, given their measured structures and orders, it had the measured easy direction for 16 and the anisotropy constant within a factor of two for 10, but another order can reverse its sign. r²SCAN has no unique form for spins that can tilt. On 60 random magnets with small cells, in the DFT code but with smearing, older PAW data and coarser k-meshes, the spin–orbit part in its multicollinear form, which we trust less, differed from the projected form's by a median of 21%, and had the other sign for 6. In the projected form, second variation came within 10% of self-consistent runs for 56 of the 58 of those that had both."}, "notes": ["The anisotropy field is 2K/M, the magnetic hardness is √(K/μ₀M²), and the bound on the energy product is for a coercivity as large as that field.", "The anisotropy is for 0 K, and includes the dipolar energy. We haven't tested the orbital moments against measurements.", "The remaining notes are on the crystal's structure and ground state.", "r²SCAN puts the magnetic metals Cr, Fe and Co too low in energy beside many of their compounds, so one that has been made can seem unstable, most of all where that element is among its competing phases.", "r²SCAN can give a metal moments that are too large, or that the real one lacks, and can choose the wrong order."], "values": {"anisotropy_constant_MJ_per_m3": 0.83, "anisotropy_energy_meV_per_magnetic_atom": 0.38, "easy_axis": "c", "direction_is_clear_of_the_k_point_error": true, "anisotropy_field_T": 7.5, "magnetic_hardness_parameter": 3.67, "bound_on_the_energy_product_kJ_per_m3": 15, "spin_magnetisation_T": 0.28, "orbital_moments_μB": {"spins along c": {"Zr": -0.016, "Cr": -0.043}, "spins along a": {"Zr": -0.013, "Cr": -0.028}}}, "structure": {"cell": {"a": 3.265, "c": 6.906}, "sites": [["Zr", "2g", 0, 0, 0.2474], ["Cr", "1c", 0.5, 0.5, 0], ["Zn", "1d", 0.5, 0.5, 0.5]], "relaxed_in": "r²SCAN", "starting_structure": "a calculated one from the Alexandria database"}, "ground_state": {"method": "r²SCAN", "program": "dft", "energy_above_hull_meV_per_atom": 106, "magnetic_order": "ferromagnetic"}, "notes_on_the_results": {"notes": ["Spin–orbit coupling is added to the collinear state by second variation. In r²SCAN the spin moments within atomic spheres are Zr −0.30, Cr 2.60 μB. The magnetic atoms are taken to be those of Cr.", "The easy axis is c. Spins at right angles to it, along a, cost 0.383 meV per magnetic atom more, so K = 0.83 MJ/m³, to within about 0.05 from the k-points and how they are summed.", "In meV per magnetic atom, the energy along a less that along c is made of +0.376 from spin–orbit coupling in second variation with smearing, +0.045 from removing the smearing and −0.039 from the dipolar fields between the atoms (without a sample's shape). Half the change in each element's spin–orbit energy is Zr +0.401, Cr +0.007, Zn −0.040. That splits what two elements cause together equally between them, and would add up to the first part if second order were exact.", "Orbital moments are means over a site's atoms, projected on orthogonalised (Löwdin) atomic orbitals, in second variation, and positive where parallel to the atom's spin.", "The dipolar part is summed over the spin density of the run without spin–orbit coupling. It leaves out each atom's field on itself, taking an atom to be all the points that lie nearest to it.", "In its projected form, r²SCAN sees the spin density only along the direction that is being tested, so a tilt of the spins away from that direction has no exchange field.", "The finest k-mesh has 4,096 points. The directions' energies are summed on it by tetrahedra, which have no smearing but converge more slowly with the k-mesh. The density, the spin and orbital moments and the elements' shares have a Gaussian smearing of 0.1 eV. The PAW data and the cutoff, of 528 eV, are the defaults of the DFT code."]}, "run_times": {"this_property": ["r²SCAN single point (4 atoms, 512 k-points, spin-polarised): 11 s on 4 vCPUs (Intel Xeon).", "NumPy and SciPy, dipolar sum over the spin density: 2 s on 4 vCPUs (Intel Xeon).", "r²SCAN single point with force-theorem magnetic anisotropy, continued from the converged state (4 atoms, 512 k-points, 4,096-point k-mesh for the non-self-consistent bands, spin-polarised): 66 s on 4 vCPUs (Intel Xeon).", "Together these used 5.3 vCPU-minutes."]}}